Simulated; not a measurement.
{"formula": "V4O7", "space_group": "P-1", "property": "a calculation that gave no result", "of": {"calculation": "a search for hops corrected by DFT", "settings": {"ion": "O", "by": "vacancy", "directions": 1}}, "method": {"name": "a search for hops corrected by DFT, for the crystal as relaxed in r²SCAN+U (U = 1 eV on V)", "program": "UPET 0.3.1, and the DFT code"}, "notes": ["The remaining notes are on the crystal's structure and ground state.", "In our tests on oxides, the gap in r²SCAN with a U missed measured ones by 0.5 eV on average, and was about as often too wide as too narrow.", "r²SCAN+U can choose the wrong magnetic order, or give one to a crystal that really has none."], "caution": "The crystal's structure or ground state is in some doubt; see the notes after the results.", "structure": {"cell": {"a": 5.553, "b": 6.854, "c": 6.966, "alpha": 63.31, "beta": 71.54, "gamma": 76.48}, "sites": [["V", "2i", 0.193, 0.0972, 0.2565], ["V", "2i", 0.1868, 0.102, 0.7542], ["V", "2i", 0.2754, 0.632, 0.5925], ["V", "2i", 0.2776, 0.6259, 0.0894], ["O", "2i", 0.03, 0.1689, 0.0155], ["O", "2i", 0.0851, 0.4001, 0.2513], ["O", "2i", 0.1655, 0.7725, 0.3021], ["O", "2i", 0.201, 0.944, 0.5726], ["O", "2i", 0.3576, 0.3294, 0.593], ["O", "2i", 0.4041, 0.525, 0.8496], ["O", "2i", 0.4528, 0.8902, 0.8709]], "relaxed_in": "r²SCAN+U (U = 1 eV on V)", "starting_structure": "a measured one from the Crystallography Open Database"}, "ground_state": {"method": "r²SCAN+U", "program": "dft", "energy_above_hull_meV_per_atom": 0, "magnetic_order": "ferromagnetic"}, "notes_on_the_results": {"notes": ["No barrier is given for O by vacancies, since DFT didn't settle the saddle in 10 steps from the learned potential's structure. The search ran in the learned potential PET-OMat, in a supercell of 88 atoms that repeats every 9.5 Å, with the crystal's lattice held. The vacancy is made by removing O²⁻, against a uniform background charge. The crystal's gap is too narrow to tell whether the vacancy keeps that charge, or passes some of it to the bands. As the potential relaxes it in this supercell, without DFT, the vacancy is lowest at O6. It is 0.19 eV higher at O7, 0.33 eV higher at O2, 0.43 eV higher at O1 and 0.58 eV higher at O5. In r²SCAN+U, O6 is the lowest, and O2 is 0.09 eV higher, O1 is 0.18 eV higher, O7 is 0.20 eV higher and O4 is 0.33 eV higher. Energies are counted from the vacancy's lowest form, and the potential's values, in the same supercell, are in brackets. Those values and all of the potential's other figures below come from structures that the potential relaxed and DFT didn't. The vacancy's hops calculated in r²SCAN+U are one from O6 to O2, of 2.67 Å, with its saddle at 0.67 eV (0.83); one from O7 to O4, of 2.94 Å, at 0.69 eV (1.31); one from O2 to O1, of 2.74 Å, at 0.69 eV (1.11); one from O6 to O7, of 2.73 Å, at 0.71 eV (1.01); one from O6 to O5, of 2.74 Å, at 0.83 eV (1.18); one from O1 to O4, of 2.57 Å, at 0.99 eV (1.30); one from O6 to O5, of 2.77 Å, at 1.11 eV (1.26). DFT's steps broke off before they had settled the saddle at 0.69 eV, so that energy is only the last step's, and is no result. The potential's own energies, on structures that it relaxed and DFT didn't, give 1.26 eV in this supercell. Taken as they stand, DFT's give a path along [0 1 −1] at 0.99 eV. That figure comes from a run that broke down, so it is no result. In the supercell the potential has 1.26 eV for the saddle that limits its own easiest path, and on the same structures, with no atom moved, a second potential, MACE-MPA-0, has 1.06 eV.", "The remaining notes are on the crystal's structure and ground state.", "Learned potentials relaxed some other structures of this formula and put them higher, and DFT didn't calculate them, so one may still be lower."]}, "run_times": {"this_calculation": ["The learned potential PET-OMat, relaxations and nudged elastic bands for a vacancy's hops, then single points of the smaller cell in MACE-MPA-0 (87 atoms, at least 31 paths, minima and saddles relaxed again with 263 atoms): 20 min on 16 vCPUs (AMD EPYC).", "The learned potential PET-OMat, finite-difference Hessian to precondition DFT's steps, 12 runs (87 atoms): 46 to 81 s each on 4 vCPUs, summing to 13 min.", "r²SCAN+U single point, 80 runs (87 atoms, 8 k-points, spin-polarised, charged cell): 72 s to 2.9 min each on 16 vCPUs, summing to 2.3 h.", "Together these used 42 vCPU-hours."]}}